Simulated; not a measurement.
{"formula": "Sr2LaSbO6", "space_group": "P2_1/c", "property": "infrared spectrum", "method": {"name": "r²SCAN, from the harmonic vibrations at Γ and the Born charges", "program": "dft", "known_error": "In our tests of r²SCAN on 200 measured infrared and Raman lines of 41 crystals, half of the frequencies were within 1.6% and nine in ten within 7%, soft ones worst, but no intensity was compared with a measurement."}, "notes": ["By symmetry, the optical modes are 12Ag + 12Bg, seen in Raman spectra alone; and 17Au + 16Bu, seen in infrared spectra alone.", "The lines are at their harmonic, transverse frequencies. Stability away from Γ wasn't calculated. Intensities are areas, averaged over directions and for a mole of the formula as it's written. A relative one has the largest as 100, and is null where symmetry forbids the line. Brackets give the direction of the field that is absorbed. Only the main shares of the kinetic energy are given. A line with no motion named may still stretch bonds.", "The values leave out spin–orbit coupling.", "The remaining notes are on the crystal's structure and ground state.", "The gap in r²SCAN is typically 20 to 30% too narrow, by our tests."], "caution": "Some of these results are doubtful; see the notes after them.", "structure": {"cell": {"a": 5.907, "b": 6.055, "c": 10.266, "beta": 124.69}, "sites": [["Sr", "4e", 0.2618, 0.0444, 0.7492], ["La", "2a", 0, 0, 0], ["Sb", "2d", 0.5, 0, 0.5], ["O", "4e", 0.1792, 0.0369, 0.2742], ["O", "4e", 0.2745, 0.6859, 0.0463], ["O", "4e", 0.3758, 0.229, 0.0557]], "relaxed_in": "r²SCAN", "starting_structure": "a calculated one from the Materials Project"}, "values": {"infrared_active_lines": 33, "strongest_line_cm-1": 352, "its_intensity_km_per_mol": 961, "total_intensity_km_per_mol": 8014, "highest_polar_longitudinal_frequency_cm-1": 680, "lines": [{"frequency_cm-1": 81, "symmetry": "Au (∥ b)", "relative_intensity": 0, "raman_active": false, "kinetic_energy": "La 38%, Sr 35%"}, {"frequency_cm-1": 85, "symmetry": "Bu (⊥ b)", "relative_intensity": 3, "raman_active": false, "kinetic_energy": "La 53%, Sr 26%"}, {"frequency_cm-1": 93, "symmetry": "Au (∥ b)", "relative_intensity": 3, "raman_active": false, "kinetic_energy": "Sr 62%, La 17%"}, {"frequency_cm-1": 102, "symmetry": "Ag", "relative_intensity": null, "raman_active": true, "kinetic_energy": "Sr 85%"}, {"frequency_cm-1": 105, "symmetry": "Bu (⊥ b)", "relative_intensity": 15, "raman_active": false, "kinetic_energy": "Sr 44%, Sb 28%, O 27%"}, {"frequency_cm-1": 109, "symmetry": "Bg", "relative_intensity": null, "raman_active": true, "kinetic_energy": "Sr 79%, O 21%"}, {"frequency_cm-1": 112, "symmetry": "Ag", "relative_intensity": null, "raman_active": true, "kinetic_energy": "Sr 51%, O 49%"}, {"frequency_cm-1": 117, "symmetry": "Au (∥ b)", "relative_intensity": 2, "raman_active": false, "kinetic_energy": "Sr 56%, Sb 22%"}, {"frequency_cm-1": 120, "symmetry": "Au (∥ b)", "relative_intensity": 0, "raman_active": false, "kinetic_energy": "La 66%, Sb 20%"}, {"frequency_cm-1": 121, "symmetry": "Ag", "relative_intensity": null, "raman_active": true, "kinetic_energy": "Sr 93%"}, {"frequency_cm-1": 127, "symmetry": "Bu (⊥ b)", "relative_intensity": 14, "raman_active": false, "kinetic_energy": "Sr 54%, La 21%, Sb 16%"}, {"frequency_cm-1": 133, "symmetry": "Bg", "relative_intensity": null, "raman_active": true, "kinetic_energy": "Sr 75%, O 25%"}, {"frequency_cm-1": 143, "symmetry": "Bg", "relative_intensity": null, "raman_active": true, "kinetic_energy": "Sr 93%"}, {"frequency_cm-1": 144, "symmetry": "Bu (⊥ b)", "relative_intensity": 14, "raman_active": false, "kinetic_energy": "Sr 60%, La 18%"}, {"frequency_cm-1": 150, "symmetry": "Au (∥ b)", "relative_intensity": 12, "raman_active": false, "kinetic_energy": "Sr 60%, La 18%"}, {"frequency_cm-1": 157, "symmetry": "Bg", "relative_intensity": null, "raman_active": true, "kinetic_energy": "O 67%, Sr 33%", "motion": "turns SbO₆ groups"}, {"frequency_cm-1": 165, "symmetry": "Au (∥ b)", "relative_intensity": 18, "raman_active": false, "kinetic_energy": "Sb 34%, La 32%, O 30%", "motion": "shifts SbO₆ groups"}, {"frequency_cm-1": 173, "symmetry": "Bu (⊥ b)", "relative_intensity": 51, "raman_active": false, "kinetic_energy": "La 49%, O 28%, Sb 22%"}, {"frequency_cm-1": 176, "symmetry": "Bu (⊥ b)", "relative_intensity": 44, "raman_active": false, "kinetic_energy": "La 61%, O 23%"}, {"frequency_cm-1": 176, "symmetry": "Ag", "relative_intensity": null, "raman_active": true, "kinetic_energy": "O 51%, Sr 49%"}, {"frequency_cm-1": 186, "symmetry": "Bg", "relative_intensity": null, "raman_active": true, "kinetic_energy": "O 96%", "motion": "turns SbO₆ groups"}, {"frequency_cm-1": 189, "symmetry": "Au (∥ b)", "relative_intensity": 31, "raman_active": false, "kinetic_energy": "La 41%, O 28%, Sb 27%"}, {"frequency_cm-1": 195, "symmetry": "Ag", "relative_intensity": null, "raman_active": true, "kinetic_energy": "O 83%, Sr 17%", "motion": "turns SbO₆ groups"}, {"frequency_cm-1": 198, "symmetry": "Au (∥ b)", "relative_intensity": 0, "raman_active": false, "kinetic_energy": "O 40%, La 32%, Sr 25%"}, {"frequency_cm-1": 204, "symmetry": "Bu (⊥ b)", "relative_intensity": 9, "raman_active": false, "kinetic_energy": "Sr 31%, La 31%, O 26%"}, {"frequency_cm-1": 235, "symmetry": "Bg", "relative_intensity": null, "raman_active": true, "kinetic_energy": "O 87%", "motion": "turns SbO₆ groups"}, {"frequency_cm-1": 238, "symmetry": "Au (∥ b)", "relative_intensity": 1, "raman_active": false, "kinetic_energy": "O 81%", "motion": "bends SbO₆ groups"}, {"frequency_cm-1": 257, "symmetry": "Au (∥ b)", "relative_intensity": 2, "raman_active": false, "kinetic_energy": "O 87%", "motion": "bends SbO₆ groups"}, {"frequency_cm-1": 261, "symmetry": "Ag", "relative_intensity": null, "raman_active": true, "kinetic_energy": "O 97%", "motion": "turns SbO₆ groups"}, {"frequency_cm-1": 265, "symmetry": "Bu (⊥ b)", "relative_intensity": 7, "raman_active": false, "kinetic_energy": "O 85%", "motion": "bends SbO₆ groups"}, {"frequency_cm-1": 270, "symmetry": "Bu (⊥ b)", "relative_intensity": 3, "raman_active": false, "kinetic_energy": "O 80%", "motion": "bends SbO₆ groups"}, {"frequency_cm-1": 293, "symmetry": "Au (∥ b)", "relative_intensity": 17, "raman_active": false, "kinetic_energy": "O 92%", "motion": "bends SbO₆ groups"}, {"frequency_cm-1": 319, "symmetry": "Bu (⊥ b)", "relative_intensity": 3, "raman_active": false, "kinetic_energy": "O 80%", "motion": "bends SbO₆ groups"}, {"frequency_cm-1": 329, "symmetry": "Au (∥ b)", "relative_intensity": 88, "raman_active": false, "kinetic_energy": "O 51%, Sb 46%", "motion": "bends SbO₆ groups"}, {"frequency_cm-1": 342, "symmetry": "Bu (⊥ b)", "relative_intensity": 87, "raman_active": false, "kinetic_energy": "O 65%, Sb 32%", "motion": "bends SbO₆ groups"}, {"frequency_cm-1": 347, "symmetry": "Ag", "relative_intensity": null, "raman_active": true, "kinetic_energy": "O 99%", "motion": "bends SbO₆ groups"}, {"frequency_cm-1": 352, "symmetry": "Bu (⊥ b)", "relative_intensity": 100, "raman_active": false, "kinetic_energy": "O 64%, Sb 33%", "motion": "bends SbO₆ groups"}, {"frequency_cm-1": 367, "symmetry": "Bg", "relative_intensity": null, "raman_active": true, "kinetic_energy": "O 98%", "motion": "bends SbO₆ groups"}, {"frequency_cm-1": 374, "symmetry": "Bu (⊥ b)", "relative_intensity": 10, "raman_active": false, "kinetic_energy": "O 68%, Sb 26%", "motion": "bends SbO₆ groups"}, {"frequency_cm-1": 377, "symmetry": "Au (∥ b)", "relative_intensity": 2, "raman_active": false, "kinetic_energy": "O 66%, Sb 29%", "motion": "bends SbO₆ groups"}, {"frequency_cm-1": 391, "symmetry": "Ag", "relative_intensity": null, "raman_active": true, "kinetic_energy": "O 100%", "motion": "bends SbO₆ groups"}, {"frequency_cm-1": 392, "symmetry": "Bg", "relative_intensity": null, "raman_active": true, "kinetic_energy": "O 100%", "motion": "bends SbO₆ groups"}, {"frequency_cm-1": 395, "symmetry": "Ag", "relative_intensity": null, "raman_active": true, "kinetic_energy": "O 100%", "motion": "bends SbO₆ groups"}, {"frequency_cm-1": 425, "symmetry": "Bg", "relative_intensity": null, "raman_active": true, "kinetic_energy": "O 100%", "motion": "bends SbO₆ groups"}, {"frequency_cm-1": 441, "symmetry": "Au (∥ b)", "relative_intensity": 1, "raman_active": false, "kinetic_energy": "O 79%, Sb 16%", "motion": "bends SbO₆ groups"}, {"frequency_cm-1": 506, "symmetry": "Ag", "relative_intensity": null, "raman_active": true, "kinetic_energy": "O 100%", "motion": "stretches Sb–O antisymmetrically"}, {"frequency_cm-1": 517, "symmetry": "Bg", "relative_intensity": null, "raman_active": true, "kinetic_energy": "O 100%", "motion": "stretches Sb–O antisymmetrically"}, {"frequency_cm-1": 517, "symmetry": "Ag", "relative_intensity": null, "raman_active": true, "kinetic_energy": "O 100%", "motion": "stretches Sb–O antisymmetrically"}, {"frequency_cm-1": 549, "symmetry": "Bu (⊥ b)", "relative_intensity": 40, "raman_active": false, "kinetic_energy": "O 95%", "motion": "stretches Sb–O antisymmetrically"}, {"frequency_cm-1": 549, "symmetry": "Au (∥ b)", "relative_intensity": 29, "raman_active": false, "kinetic_energy": "O 92%", "motion": "stretches Sb–O antisymmetrically"}, {"frequency_cm-1": 555, "symmetry": "Au (∥ b)", "relative_intensity": 52, "raman_active": false, "kinetic_energy": "O 95%", "motion": "stretches Sb–O antisymmetrically"}, {"frequency_cm-1": 559, "symmetry": "Bu (⊥ b)", "relative_intensity": 74, "raman_active": false, "kinetic_energy": "O 94%", "motion": "stretches Sb–O antisymmetrically"}, {"frequency_cm-1": 572, "symmetry": "Au (∥ b)", "relative_intensity": 26, "raman_active": false, "kinetic_energy": "O 93%", "motion": "stretches Sb–O antisymmetrically"}, {"frequency_cm-1": 573, "symmetry": "Bu (⊥ b)", "relative_intensity": 74, "raman_active": false, "kinetic_energy": "O 94%", "motion": "stretches Sb–O antisymmetrically"}, {"frequency_cm-1": 645, "symmetry": "Bg", "relative_intensity": null, "raman_active": true, "kinetic_energy": "O 99%", "motion": "stretches Sb–O antisymmetrically"}, {"frequency_cm-1": 689, "symmetry": "Bg", "relative_intensity": null, "raman_active": true, "kinetic_energy": "O 100%", "motion": "stretches Sb–O symmetrically"}, {"frequency_cm-1": 699, "symmetry": "Ag", "relative_intensity": null, "raman_active": true, "kinetic_energy": "O 100%", "motion": "stretches Sb–O symmetrically"}]}, "ground_state": {"method": "r²SCAN", "program": "dft", "energy_above_hull_meV_per_atom": 0, "magnetic_order": "none"}, "notes_on_the_results": {"notes": ["The second strongest line, at 329 cm⁻¹, is 88% as strong as the strongest, so a small error could make them change places.", "The Born charges, as means over directions and each element's atoms, are 2.45 for Sr, 4.27 for La, 4.96 for Sb and −2.35 for O.", "The remaining notes are on the crystal's structure and ground state.", "Learned potentials relaxed some other structures of this formula and put them higher, and DFT didn't calculate them, so one may still be lower."]}, "run_times": {"this_property": ["r²SCAN DFPT Γ-point phonons, permittivity and Born charges with their ground state (20 atoms, 36 k-points, further k-points of its own for the field's response): 47 s on 16 vCPUs (AMD EPYC)."]}}